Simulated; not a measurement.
{"formula": "Ti6O", "space_group": "P-31c", "property": "barrier to an atom's migration", "of": {"atom": "O", "mechanism": "vacancy", "path": "the easiest"}, "method": {"name": "r²SCAN in a supercell, on paths from nudged elastic bands in the learned potential PET-MAD", "program": "The DFT code, with UPET 0.3.1 and ASE 3.30 for the paths"}, "notes": ["The barrier is the least energy, above the lowest form of one isolated vacancy, at which the hops that were found join into an endless path. The energy to make the vacancy, its binding to other defects, and zero-point motion are left out.", "The supercell has 56 atoms and repeats every 9.4 Å, with the crystal's lattice held. The vacancy is neutral, since the crystal is a metal.", "The potential's own values and the size corrections come from structures that the learned potential PET-MAD relaxed and DFT didn't. The potential was trained on r²SCAN.", "Each energy has its own size correction, for the strain between the defect and its periodic copies, which the potential finds in a cell of 168 atoms.", "The search follows a limited number of forms and hops, and can miss a lower path.", "Fixed settings of the search for hops, unless a run says otherwise: BFGS relaxes the defect's forms to 0.015 eV/Å or for 150 steps, whichever comes first. A band starts with 5 to 9 images between its ends, and has springs of 1 eV/Å² and the improved tangent. FIRE moves it to 0.3 eV/Å or for 25 steps, and then, with its top image climbing and looser limits for the others, to 0.04 eV/Å or for 80 steps. A band that passes a resting place is split there. A top image that hasn't settled is then moved on its own, by BFGS. A hop is given up if its ends relax to other places, if over 0.12 eV/Å is left on its top image, or if an atom jumps over 2.2 Å between images. In a larger cell BFGS relaxes each form and saddle to 0.01 eV/Å or for 110 steps, with a saddle kept from moving along its band. Any band still running 120 minutes into the search is stopped, and so is any relaxation at 180 minutes.", "Fixed settings of DFT's correction of a hop: it takes up to 10 quasi-Newton steps, which start from the potential's force constants and move no atom over 0.2 Å. They end once the next is predicted to change the energy by under 0.02 eV, or 0.06 after the last that is allowed, and that change is added. A saddle whose first forces reach 0.15 eV/Å (rms) is also tested by a step off it, if any step is left."], "caution": "Some of these results are doubtful; see the notes after them.", "structure": {"cell": {"a": 5.103, "c": 9.444}, "sites": [["Ti", "12i", -0.005, 0.3316, 0.619], ["O", "2c", "1/3", "2/3", 0.25]], "relaxed_in": "r²SCAN", "starting_structure": "a measured one from the Crystallography Open Database"}, "values": {"barrier_eV": 2.51, "path_crosses_the_crystal": "in the ab plane", "hops_calculated_in_DFT": [{"between": "two O sites", "length_Å": 5.1, "direction": "along a", "saddle_above_the_lowest_form_eV": 2.51}, {"between": "two O sites", "length_Å": 5.57, "saddle_above_the_lowest_form_eV": 2.62}], "neighbours_of_the_moving_atom": {"at_the_limiting_saddle": "3 Ti at 1.89 Å", "nearest_other_atom_there": "Ti at 2.34 Å", "nearest_Ti_there_had_they_not_moved": "1.68 to 1.75 Å", "nearest_Ti_when_it_is_on_its_lattice_site": "6 at 2.09 Å"}, "size_correction_in_the_barrier_eV": 0.0, "by_the_learned_potential_alone": {"barrier_eV": 2.24, "energies_along_the_limiting_hop_without_size_correction_eV": [0.0, 1.08, 2.23, 1.68, 1.25, 1.65, 2.21, 1.23, 0.18, 1.2, 2.21, 1.65, 1.25, 1.69, 2.25, 1.08, 0.0], "limiting_hop_bows_by_Å": 1.8}}, "ground_state": {"method": "r²SCAN", "program": "dft", "energy_above_hull_meV_per_atom": 0, "magnetic_order": "none"}, "notes_on_the_results": {"notes": ["The path passes a resting place that DFT didn't calculate, and that the potential, on a structure that it alone relaxed, puts within 0.18 eV of the lowest form. If DFT had it lower than that form, the barrier would be higher by the difference. For the vacancy, DFT's energy is that of a structure which the potential relaxed and DFT didn't, since DFT's forces on it were already small.", "In the potential, and before any correction for the cell's size, the limiting hop has a resting place on the way, 2.07 eV below the saddle.", "On the potential's vacancy and saddle, r²SCAN found forces of 0.11 eV/Å (rms). Relaxing the saddle in r²SCAN moved atoms by up to 0.08 Å. That took 1 step for the saddle.", "Joining hops into one network in all three directions takes 2.62 eV, by a calculation that rests partly on structures which only the potential relaxed. As the potential relaxes it, the path of the 2.62 eV hop bows 2.0 Å, so there may be other ways between its ends, which weren't followed.", "In the supercell the potential has 2.25 eV for the saddle that limits its own easiest path, and on the same structures, with no atom moved, a second potential, PET-OMat, has 2.19 eV."]}, "run_times": {"this_property": ["The learned potential PET-MAD, relaxations and nudged elastic bands for a vacancy's hops (55 atoms, at least 2 paths, minima and saddles relaxed again with 167 atoms): 25 min on 16 vCPUs (AMD EPYC).", "The learned potential PET-MAD, finite-difference Hessian to precondition DFT's steps, 3 runs (55 atoms): 42 to 53 s each on 4 vCPUs (AMD EPYC), summing to 2.4 min.", "r²SCAN single point, 6 runs (55 atoms, 80 k-points): 54 s to 2.7 min each on 16 vCPUs, summing to 13 min.", "Together these used 10 vCPU-hours."]}}